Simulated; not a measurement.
{"formula": "Ag6MnBr12", "space_group": "R-3", "property": "band gap", "method": {"name": "HSE06, without phonons or spin–orbit coupling", "program": "dft", "known_error": "In our tests HSE06 and r²SCAN disagreed on which magnets are half-metals, as on Co₂MnSi and Co₂FeSi, and we have no test of one spin's gap against measurement."}, "notes": ["HSE06 exaggerates a metal's splitting of the spins, and can make a half-metal of one that really has no such gap, or no moments.", "The calculation keeps the crystal's symmetry, so it could miss a gap that needs orbitals or charges to order, or atoms to pair.", "The remaining notes are on the crystal's structure and ground state.", "r²SCAN+U+rVV10 can choose the wrong magnetic order, or give one to a crystal that really has none."], "caution": "Some of these results are doubtful; see the notes after them.", "values": {"band_gap_eV": 0.0, "gap_of_one_spin_eV": 3.71, "sizes_of_the_largest_moments_within_atomic_spheres_μB": {"Mn": 4.36, "Br": 0.22, "Ag": 0.2}}, "structure": {"cell": {"a": 11.695, "c": 12.838}, "sites": [["Ag", "18f", 0.0293, 0.266, 0.6681], ["Mn", "3a", 0, 0, 0], ["Br", "18f", 0.0106, 0.1885, 0.3749], ["Br", "18f", -0.0031, 0.1822, 0.882]], "relaxed_in": "r²SCAN+U+rVV10 (U = 1.7 eV on Mn)", "starting_structure": "a calculated one from the Alexandria database"}, "ground_state": {"method": "r²SCAN+U+rVV10", "program": "dft", "energy_above_hull_meV_per_atom": 46, "band_gap_eV": 0.0, "magnetic_order": "ferromagnetic"}, "notes_on_the_results": {"notes": ["It is a half-metal in HSE06: the minority spin has a gap of 3.71 eV, with the Fermi level about 0.2 eV above the gap's lower edge.", "In r²SCAN+U+rVV10 it isn't a half-metal.", "HSE06's run for the gap ends with other moments than the ground state's: the net moment per formula unit goes from 3.79 to 1.00 μB.", "The remaining notes are on the crystal's structure and ground state.", "The crystal's relaxation moved far from the starting structure.", "The crystal's strongest bonds, judged by their lengths, formed layers before its relaxation, and now form a three-dimensional network.", "The crystal comes out as a metal with its U, which suits insulators: a U favours moments, and an order of charges or orbitals that would open a gap can be missed."]}, "run_times": {"this_property": ["HSE06 single point with band energies, 2 runs (19 atoms, 54 k-points, bands at 5 k-points, spin-polarised): 2.3 to 2.7 min each on 32 vCPUs (Intel Xeon).", "PBEsol+U single point, 2 runs (19 atoms, 2×2×2 k-mesh, spin-polarised): 12 to 15 s each on 4 vCPUs (Intel Xeon).", "PBEsol+U search for the lowest filling of the orbitals (19 atoms, 2×2×2 k-mesh, spin-polarised, light settings): 16 s on 4 vCPUs (Intel Xeon).", "Together these used 2.7 vCPU-hours."]}}